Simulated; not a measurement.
{"formula": "C15H30O4", "space_group": "P1", "property": "Bader charges", "method": {"name": "r²SCAN+rVV10, with Bader's analysis of the density", "program": "our DFT code", "known_error": "In our tests on over 100 crystals, our DFT code's and VASP's mean charges of an element differed by 0.01 e in the median, and by about 0.3 e at most, in perchlorates, where our DFT code's match a calculation with all the electrons."}, "notes": ["Sites are numbered by element in the order of the structure's list, and are given only where an element's atoms differ by 0.05 e or more.", "A Bader charge is not an oxidation state: in a salt it's usually smaller, and in an alloy it also counts how the atoms share the space.", "Our own script averages the atoms' charges, and gives any maximum of the density on a bond between two like atoms of a non-metal or metalloid to those atoms.", "The remaining notes are on the crystal's structure and ground state.", "In a crystal of molecules, the gap in r²SCAN+rVV10 was typically 35 to 45% narrower than by G₀W₀ in our tests."], "values": {"mean_charges_e": {"C": 0.13, "H": 0.09, "O": -1.19}, "charges_of_unlike_sites_e": {"C1": 0.49, "C2": 0.53, "C3": -0.03, "C4": 0.01, "C5": -0.03, "C6": 0.01, "C7": -0.03, "C8": 0.01, "C9": 0.51, "C10": 0.01, "C11": -0.02, "C12": 0.04, "C13": 0.03, "C14": -0.01, "C15": 0.5, "H1": 0.01, "H2": 0.0, "H3": 0.0, "H4": 0.02, "H5": 0.03, "H6": 0.01, "H7": 0.01, "H8": 0.01, "H9": 0.02, "H10": 0.01, "H11": 0.03, "H12": 0.01, "H13": 0.0, "H14": 0.62, "H15": 0.02, "H16": 0.0, "H17": 0.0, "H18": 0.02, "H19": 0.0, "H20": 0.0, "H21": 0.63, "H22": 0.0, "H23": 0.03, "H24": 0.61, "H25": 0.0, "H26": -0.01, "H27": 0.01, "H28": 0.01, "H29": 0.0, "H30": 0.63, "O1": -1.2, "O2": -1.18, "O3": -1.25, "O4": -1.11}, "mean_basin_volumes_Å3": {"C": 7.7, "H": 5.9, "O": 15.5}}, "structure": {"cell": {"a": 6.833, "b": 7.325, "c": 7.676, "alpha": 91.21, "beta": 109.72, "gamma": 99.46}, "sites": [["C", "1a", 0, 0, 0], ["C", "1a", 0.002, 0.3511, 0.1892], ["C", "1a", 0.0481, 0.1133, 0.4305], ["C", "1a", 0.1143, 0.1878, 0.9681], ["C", "1a", 0.1605, 0.884, 0.1069], ["C", "1a", 0.1905, 0.3291, 0.1352], ["C", "1a", 0.4189, 0.491, 0.7491], ["C", "1a", 0.4754, 0.8442, 0.7339], ["C", "1a", 0.5356, 0.6604, 0.6921], ["C", "1a", 0.6565, 0.9902, 0.7214], ["C", "1a", 0.6909, 0.1816, 0.2569], ["C", "1a", 0.7743, 0.6935, 0.8018], ["C", "1a", 0.8571, 0.9039, 0.8071], ["C", "1a", 0.8938, 0.5719, 0.7286], ["C", "1a", 0.9054, 0.1668, 0.2457], ["H", "1a", -0.0082, -0.0313, 0.4474], ["H", "1a", 0.0069, 0.2456, 0.8517], ["H", "1a", 0.0529, 0.577, 0.8277], ["H", "1a", 0.0423, 0.2001, 0.545], ["H", "1a", 0.0839, 0.7547, 0.1419], ["H", "1a", 0.2131, 0.128, 0.4409], ["H", "1a", 0.245, 0.1618, 0.9248], ["H", "1a", 0.2544, 0.8506, 0.0243], ["H", "1a", 0.2599, 0.4632, 0.1013], ["H", "1a", 0.2692, 0.9594, 0.2364], ["H", "1a", 0.2499, 0.4708, 0.6717], ["H", "1a", 0.3137, 0.2876, 0.2525], ["H", "1a", 0.3191, 0.8585, 0.639], ["H", "1a", 0.3496, 0.5988, 0.4323], ["H", "1a", 0.446, 0.5073, 0.8977], ["H", "1a", 0.4753, 0.3662, 0.7204], ["H", "1a", 0.4737, 0.8503, 0.8759], ["H", "1a", 0.5875, 0.2158, 0.1235], ["H", "1a", 0.6329, 1.0127, 0.5761], ["H", "1a", 0.6174, 0.0495, 0.2905], ["H", "1a", 0.6486, 0.6771, 0.3352], ["H", "1a", 0.6672, 0.1233, 0.7936], ["H", "1a", 0.7062, 0.2892, 0.3636], ["H", "1a", 0.7493, 0.7925, 0.2039], ["H", "1a", 0.7854, 0.6589, 0.9424], ["H", "1a", 0.8126, 0.4271, 0.7013], ["H", "1a", 0.9087, 0.6179, 0.5987], ["H", "1a", 0.8795, 0.3891, 0.0674], ["H", "1a", 0.9561, 0.9237, 0.7204], ["H", "1a", 0.9421, 0.5601, 0.3157], ["O", "1a", 0.0611, 0.4937, 0.336], ["O", "1a", 0.5021, 0.6363, 0.496], ["O", "1a", 0.7227, 0.6699, 0.2468], ["O", "1a", 0.8562, 0.0206, 0.0989]], "relaxed_in": "r²SCAN+rVV10", "starting_structure": "a measured one from the Crystallography Open Database"}, "ground_state": {"method": "r²SCAN+rVV10", "program": "our DFT code", "energy_above_hull_meV_per_atom": 86, "magnetic_order": "none"}, "notes_on_the_results": {"notes": ["The remaining notes are on the crystal's structure and ground state.", "Its volume ends 8% smaller than in the measured structure from which it began. The calculation leaves out thermal and zero-point expansion."]}, "run_times": {"this_property": ["Our DFT code, r²SCAN+rVV10 single point with Bader charges (49 atoms, 120 k-points): 32 s on 16 vCPUs (AMD EPYC)."]}}